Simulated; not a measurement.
{"material": "amorphous B₀.₉Al₀.₁O₁.₅ on monolayer MoS₂", "family": "amorphous insulators on monolayer channels", "design": {"channel": "MoS2", "host": "B", "guest": "Al", "share": 0.1, "nitrogen": 0}, "what": "band alignment of amorphous B₀.₉Al₀.₁O₁.₅ and monolayer MoS₂, as the mean of 16 stacks", "method": "A stack is periodic, with one perfect trigonal prismatic sheet of 12 formula units between the two faces of a film of the insulator. The film was melted and quenched alone by the learned potential PET-MAD, with every mass set to 25 u, and four hydrogens on each face, which extra anions balance (two H₂O in an oxide). Restraints kept it within 21 Å, the anions apart, and each hydrogen on an anion near its face. That potential, with D3's dispersion, laid the sheet on the film and set the stack's height. Then r²SCAN+rVV10 relaxed its atoms for up to about eight steps at Γ, and r²SCAN at one other k-point lined up the sheet and the film's middle by the potentials at their atoms. The insulator's edges are medians over 6 cells of the glass alone, which PET-MAD quenched and r²SCAN relaxed. They are from PBE0 with 1/ε∞ of exact exchange, in one snapshot of PET-MAD's zero-point and 300 K vibrations. The sheet is cut from the 2H crystal, as r²SCAN+rVV10 relaxes that. Its edges are the free sheet's in HSE06, each moved as spin–orbit coupling moves r²SCAN's. The code is our DFT code, but for the crystal, the spin–orbit shifts and the glass's ε∞, which are VASP's. The optical permittivity is from r²SCAN in VASP.", "check_against_measurements": {"summary": "This method failed its check, against 20 barriers for holes by photoemission on MoS₂ and WS₂ of one or more layers. A change of insulator was 1.31 eV off (root mean square), where 0.5 was allowed and predicting no change gives 1.28. The values were 1.0 eV off, and the worst, one each of TiO₂ and ZnO, 2.5 eV. Three changes of channel on silica were 0.95 eV off, against 0.57. Six conduction edges by internal photoemission were from 0.4 eV too low to 1.4 eV too high. These figures are from before hydrogen was tethered to the anions in the melt. The channel's gap, which the barrier for electrons subtracts, is unchecked, as are the density, the permittivity and the bonds.", "properties": {}}, "caveats": ["The barriers rest on the dipoles of the film's faces, which the potential and the assumed amount of hydrogen set, and the standard errors leave that out. The potential feels no long-range field, and nothing keeps a film unpolarised. So a stack's barriers are for the film's middle, between faces whose own can differ by 2 eV. An insulator that is grown on a sheet may meet it quite differently, and its screening of the sheet's gap isn't included.", "A stack has a gap if r²SCAN gives it over 0.3 eV at its one k-point. The others are averaged in, and the mean is unsound if they are the majority.", "By our own rule, a cell is partly crystallised if its cations' strongest Bragg peak is over half a perfect crystal's. Glassy ones have 0.15 to 0.4 of it, and some lie between.", "The hybrid's gaps of these glasses can miss those of real films by about 2 eV either way. Silica's is 9.9 eV against a measured 8.9 (Afanas'ev and Stesmans, 2000).", "The quick quench leaves defects in some films, such as molecules of water, or silicon with under four anions."], "percent_of_stacks_with_a_gap": 100.0, "channel_gap_ev": 2.088, "values": {"electron_barrier_ev": 3.479, "hole_barrier_ev": 4.465, "insulator_gap_ev": 10.032, "density_g_cm3": 1.621, "optical_permittivity": 1.967}, "standard_errors_of_sampling": {"electron_barrier_ev": 0.2, "hole_barrier_ev": 0.277, "insulator_gap_ev": 0.179, "density_g_cm3": 0.038, "optical_permittivity": 0.021}, "standard_deviation_between_stacks_ev": 0.779, "with_the_glass_edges_from": {"r2scan": {"electron_barrier_ev": 2.387, "hole_barrier_ev": 1.648}, "hse06": {"electron_barrier_ev": 2.555, "hole_barrier_ev": 2.557}, "dielectric_dependent_pbe0_at_rest": {"electron_barrier_ev": 3.68, "hole_barrier_ev": 4.784}}, "partly_crystallised_but_counted_with_the_rest": {"stacks": "0 of 16", "cells_of_the_glass": "0 of 6"}, "estimate_for_four_sheets": {"how": "No such stack was calculated. Four free sheets' edges are placed by the potentials at their outermost sheet's atoms, in the monolayer's line-up. They are from a 6×6 k-mesh, which can widen the gap by about 0.1 eV.", "electron_barrier_ev": 3.487, "hole_barrier_ev": 5.005, "channel_gap_ev": 1.541}, "definitions": "The barrier for holes is the channel's valence edge less the insulator's, and that for electrons is the insulator's conduction edge less the channel's. By our own rule, the glass's valence edge passes over one filled level for every 20 anions, which in oxides usually puts it 0.2 to 0.7 eV under the highest, and with nitrogen can put it further. Its conduction edge passes over up to as many empty levels that are spread over fewer than ten atoms.", "run_times": ["r²SCAN and HSE06 on the channel in our DFT code, 2 runs (3 to 12 atoms): 8 to 30 s each on 16 vCPUs (AMD EPYC, Intel Xeon).", "melt, quench and vibrations of the glass with PET-MAD, 6 runs (130 atoms): 1,109 to 1,446 s each on 4 vCPUs (Intel Xeon).", "r²SCAN relaxation of the glass in our DFT code, 6 runs (130 atoms): 233 to 2,054 s each on 16 vCPUs (AMD EPYC, Intel Xeon).", "levels of the glass in our DFT code, once with HSE06 and twice with dielectric-dependent PBE0, 6 runs (130 atoms): 219 to 491 s each on 16 vCPUs (AMD EPYC, Intel Xeon).", "melt and quench of the film with PET-MAD, 16 runs (157 atoms): 1,131 to 3,409 s each on 4 vCPUs (AMD EPYC, Intel Xeon).", "relaxation of the sheet on the film with PET-MAD and D3, 16 runs (193 atoms): 556 to 1,298 s each on 4 vCPUs (AMD EPYC).", "r²SCAN+rVV10 relaxation of the stack in our DFT code, 16 runs (193 atoms): 62 to 158 s each on 16 vCPUs (AMD EPYC, Intel Xeon)."]}